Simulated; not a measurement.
{"formula": "NaFe2I2Br6", "space_group": "P-1", "property": "effective masses", "method": {"name": "r²SCAN+U+rVV10 without spin–orbit coupling or phonons, as the bare bands' conductivity masses, averaged over each edge's carriers at 300 K", "program": "The DFT code and BoltzTraP2 26.3.1"}, "notes": ["A carrier's mass is the harmonic mean over directions.", "The distance to the next band is the least at one k-point, among the states within 0.1 eV of the edge.", "Spin–orbit coupling on its heavy atoms can change the masses markedly.", "The moments are held in their order, which a real crystal may have lost at 300 K. Another order, even of nearly the same energy, can halve or double a heavy mass.", "Values are capped at 50 mₑ. A heavier mass is only rough, and the interpolation's noise can make it far too light.", "These masses can depend strongly on the U, and with the same U two codes differed by a quarter in one of our tests. Real carriers in such a crystal may hop as small polarons, which are left out.", "The remaining notes are on the crystal's structure and ground state.", "In our tests on five chlorides and bromides, the gap in r²SCAN with a U was up to 1.5 eV too narrow.", "r²SCAN+U+rVV10 can choose the wrong magnetic order, or give one to a crystal that really has none."], "caution": "Some of these results are doubtful; see the notes after them.", "structure": {"cell": {"a": 6.755, "b": 6.757, "c": 10.085, "alpha": 91.64, "beta": 90.65, "gamma": 119.63}, "sites": [["Na", "1a", 0, 0, 0], ["Fe", "2i", 0.3168, 0.642, 0.7615], ["I", "2i", 0.3392, 0.6114, 0.5035], ["Br", "2i", 0.0236, 0.6734, 0.1772], ["Br", "2i", 0.327, 0.986, 0.8119], ["Br", "2i", 0.3622, 0.3673, 0.1593]], "relaxed_in": "r²SCAN+U+rVV10 (U = 2.5 eV on Fe)", "starting_structure": "a calculated one from the Alexandria database"}, "values": {"electron_mass_mₑ": 1.7, "electron_masses_by_direction_mₑ": {"along a": 0.56, "at 16° from [111]": 46, "at 30° from the normal to the ac plane": "over 50"}, "electron_density_of_states_mass_mₑ": 3.9, "effective_density_of_conduction_states_at_300_K_per_cm3": 2e+20, "distance_to_the_next_conduction_band_of_its_spin_eV": 0.94, "hole_mass_mₑ": 4.5, "hole_masses_by_direction_mₑ": {"along a": 1.6, "at 16° from [111]": "over 50", "at 27° from the normal to the ac plane": "over 50"}, "hole_density_of_states_mass_mₑ": 5.9, "effective_density_of_valence_states_at_300_K_per_cm3": 3.6e+20, "distance_to_the_next_valence_band_of_its_spin_eV": 0.34}, "ground_state": {"method": "r²SCAN+U+rVV10", "program": "dft", "energy_above_hull_meV_per_atom": 135, "magnetic_order": "antiferromagnetic"}, "notes_on_the_results": {"notes": ["Electrons: 0.56 mₑ along a, 45.6 at 16° from [111] and 1300 at 30° from the normal to the ac plane, with a harmonic mean of 1.65. Their density-of-states mass, with all bands and valleys, is 3.94 mₑ. At the edge's own wavevector, the next band of its spin lies 1.07 eV higher. Among the states within 0.1 eV of the edge, that vertical distance falls to about 0.94 eV.", "Holes: 1.55 mₑ along a, 58 at 16° from [111] and 780 at 27° from the normal to the ac plane, with a harmonic mean of 4.52. Their density-of-states mass, with all bands and valleys, is 5.90 mₑ. At the edge's own wavevector, the next band of its spin lies 0.48 eV lower. Among the states within 0.1 eV of the edge, that vertical distance falls to about 0.34 eV.", "The gap of these bands, 0.63 eV, is well under HSE06's, 1.16, but HSE06 can overstate the gaps of such compounds, so either may be the nearer.", "The magnetic cell is twice as large as the crystal's primitive cell. That folds the bands, so the next band can be the same one, brought from another wavevector.", "The remaining notes are on the crystal's structure and ground state.", "The crystal's relaxation began in space group P-3 with 11 atoms in the primitive cell, and didn't keep that symmetry.", "The pattern of the opposed spins is in doubt, since the order that was lowest in rougher runs seems to lack a change of structure by which the ground state gained.", "Against the structure on which the magnetic orders were first compared, the lowest one's relaxation strains the crystal by up to 2.6% and shifts atoms by up to 0.39 Å."], "on_the_method": {"known_error": "We have no test on magnets or on bands as narrow as its holes', whose masses depend strongly on the functional and the U, and whose real carriers often hop as small polarons."}}, "run_times": {"this_property": ["r²SCAN+U+rVV10 single point with band energies, 5 runs (22 atoms, 144 k-points, spin-polarised): from 80 s (bands at 37 k-points) to 6.0 min (bands at 320 k-points) on 16 vCPUs (Intel Xeon), summing to 20 min.", "BoltzTraP2, band interpolation and Boltzmann transport (22 atoms, 10 bands, 520 irreducible k-points): 5 s on 4 vCPUs (AMD EPYC).", "Together these used 5.4 vCPU-hours."]}}